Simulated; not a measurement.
{"formula": "Ca2Ti2SnO8", "space_group": "C2/m", "property": "Seebeck coefficient against doping and temperature", "of": {"carriers": "electrons"}, "method": {"name": "Boltzmann equation at a constant relaxation time, on r²SCAN's bands with spin–orbit coupling", "program": "The DFT code and BoltzTraP2 26.3.1", "known_error": "In our only tests with gaps over 1 eV in r²SCAN, on three oxides and TiCoSb, whose gaps reach 2.2 eV, it fell short of all 14 measured coefficients, typically by a third."}, "notes": ["BoltzTraP2 interpolated the bands from 315 k-points that symmetry leaves distinct, and misses further points near the edges by about 1 meV.", "Each mass is that of one parabolic band with as many electrons and the same conductivity or Seebeck coefficient.", "While one sign of carrier conducts, the coefficient depends on how the relaxation time changes with energy, and not on its length. The second set of values has scattering in proportion to the density of states, which in doped crystals missed measurements by more, nearly always falling short, and sometimes had the wrong sign.", "Doping only moves the Fermi level in the static crystal's bands, which is crude at 10²¹ per cm³. Phonon drag and polarons are left out, and whether the crystal can be so doped or so heated isn't calculated.", "The remaining notes are on the crystal's structure and ground state.", "In a wide-gap oxide of Ti, V, Nb, Ta, Mo or W, the gap in r²SCAN is typically 0 to 15% below the measured edge of absorption, by our tests."], "caution": "Some of these results are doubtful; see the notes after them.", "structure": {"cell": {"a": 11.261, "b": 6.097, "c": 5.239, "beta": 111.3}, "sites": [["Ca", "4i", 0.2757, 0, 0.3326], ["Ti", "4g", 0, 0.269, 0], ["Sn", "2c", 0, 0, 0.5], ["O", "4i", 0.1008, 0, 0.9163], ["O", "4i", 0.3989, 0, 0.0527], ["O", "8j", 0.1064, 0.2267, 0.3835]], "relaxed_in": "r²SCAN", "starting_structure": "a calculated one from the Open Quantum Materials Database"}, "values": {"net_doping_per_cm3": [1e+18, 1e+19, 1e+20, 1e+21], "seebeck_coefficient_microvolt_per_K": {"300 K": [-694, -496, -300, -118], "600 K": [-762, -564, -366, -170], "900 K": [-796, -598, -400, -202]}, "seebeck_coefficient_with_scattering_by_density_of_states_microvolt_per_K": {"300 K": [-636, -438, -246, -86], "600 K": [-723, -524, -327, -137], "900 K": [-763, -565, -366, -170]}, "seebeck_coefficient_by_axis_microvolt_per_K": {"best conducting": {"300 K": [-700, -502, -306, -124], "600 K": [-764, -566, -368, -170], "900 K": [-793, -595, -396, -197]}, "second": {"300 K": [-668, -470, -273, -76], "600 K": [-727, -529, -331, -135], "900 K": [-777, -578, -380, -187]}, "third": {"300 K": [-642, -444, -249, -95], "600 K": [-847, -649, -456, -298], "900 K": [-910, -712, -514, -320]}}, "conductivity_over_relaxation_time_1e18_per_ohm_m_s": {"300 K": [0.01, 0.1, 1.0, 9.0], "600 K": [0.0077, 0.077, 0.76, 6.8], "900 K": [0.0057, 0.057, 0.57, 5.2]}, "conductivity_over_relaxation_time_by_axis_1e18_per_ohm_m_s": {"best conducting": {"300 K": [0.025, 0.25, 2.5, 23], "600 K": [0.02, 0.2, 2.0, 18], "900 K": [0.015, 0.15, 1.5, 13]}, "second": {"300 K": [0.0043, 0.043, 0.42, 3.1], "600 K": [0.0025, 0.025, 0.24, 1.9], "900 K": [0.0016, 0.016, 0.16, 1.4]}, "third": {"300 K": [0.0007, 0.007, 0.065, 0.38], "600 K": [0.00055, 0.0055, 0.054, 0.53], "900 K": [0.00068, 0.0068, 0.068, 0.71]}}, "fermi_level_above_the_conduction_band_bottom_eV": {"300 K": [-0.15, -0.08, -0.02, 0.06], "600 K": [-0.35, -0.23, -0.11, 0.02], "900 K": [-0.58, -0.4, -0.22, -0.03]}, "conductivity_mass_in_electron_masses": {"300 K": [2.8, 2.8, 2.8, 3.1], "600 K": [3.7, 3.7, 3.7, 4.1], "900 K": [4.9, 4.9, 5.0, 5.4]}, "seebeck_mass_in_electron_masses": {"300 K": [4.7, 4.7, 4.7, 4.4], "600 K": [4.0, 4.0, 4.0, 3.7], "900 K": [3.5, 3.5, 3.5, 3.2]}, "highest_power_factor_over_relaxation_time_1e10_W_per_m_K2_s": {"300 K": 14, "600 K": 20, "900 K": 21}, "doping_at_that_power_factor_per_cm3": {"300 K": 5e+20, "600 K": 8e+20, "900 K": 1e+21}, "seebeck_coefficient_at_that_power_factor_microvolt_per_K": {"300 K": -164, "600 K": -186, "900 K": -202}, "gap_of_these_bands_eV": 3.45}, "ground_state": {"method": "r²SCAN", "program": "dft", "energy_above_hull_meV_per_atom": 41, "magnetic_order": "none"}, "notes_on_the_results": {"notes": ["The bands have a gap of 3.45 eV, against a gap of 3.45 eV without spin–orbit coupling.", "Within 0.3 eV of their bottom, the conduction bands have minima at the zone-boundary point k = (0, 0, 0.5) (one valley) and at the zone-boundary point k = (0, 0, 0.5) (one valley, 0.22 eV higher). Here k is in the reciprocal axes of the conventional cell. Valleys with a barrier of under 15 meV between them count as one.", "The values without an axis are for grains of all orientations side by side. In so low a symmetry the axes are the conductivity's principal ones, which are found anew at each doping and temperature. It can conduct under 5% as well along the third as it does at best, so the coefficient there is of little use.", "The highest power factor is sought among the dopings of 10¹⁷ to 10²¹ per cm³ that give the coefficient the carriers' own sign, and leave the Fermi level within 0.5 eV of the gap. At 900 K it is still rising at one of those limits."]}, "run_times": {"this_property": ["r²SCAN+SOC single point with band energies, 2 runs (13 atoms, 60 k-points): 32 s (bands at 67 k-points) and 1.7 min (bands at 288 k-points) on 16 vCPUs (Intel Xeon).", "BoltzTraP2, band interpolation and Boltzmann transport (13 atoms, 16 bands, 315 irreducible k-points): 9 s on 4 vCPUs (Intel Xeon).", "BoltzTraP2, band interpolation and search for valleys (13 atoms, 16 bands, 315 irreducible k-points): 3 s on 4 vCPUs (Intel Xeon).", "Together these used 37 vCPU-minutes."]}}